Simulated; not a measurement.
{"formula": "Be2SnSiAs4", "space_group": "I-4", "property": "phonon spectrum", "method": {"name": "harmonic phonons by finite displacements in r²SCAN", "program": "The DFT code for the forces and phonopy 4.13 for the interpolation, with our own scripts for the force constants and sums", "known_error": "In our tests of r²SCAN on insulators without moments, the highest optical frequency at Γ, without any longitudinal shift, was typically 1.3% from the measured one (91 crystals) and the entropy at 298 K 1.2% (62), with nine in ten within about 6 and 4%, but one soft polar mode was 30% too low."}, "notes": ["The force constants are from frozen waves at 4 distinct wavevectors, on a superlattice that is at least 10 Å across.", "The LO–TO splitting is from Born charges and ε∞ found by perturbation theory with r²SCAN.", "The optical frequencies at Γ are without the shift of the longitudinal modes.", "The sums over the modes are given whether or not the crystal survives to each temperature, and leave out anharmonicity and thermal expansion.", "An instability between the calculated wavevectors could be missed, as could a weak one to a uniform strain.", "The Debye temperature is that of a Debye spectrum with the same mean frequency, and can lie far from the usual one, which rests on the sound waves.", "The dispersion's lines are in the reciprocal axes of the conventional cell, and run from Γ up to the wave that doubles the primitive cell. A point with * is interpolated, which is least sure for the lowest branches, and can make a real mode imaginary. At ζ = 0 the longitudinal modes have their shift for that direction.", "Wavevectors q are in the reciprocal axes of the conventional cell.", "The values leave out spin–orbit coupling.", "The remaining notes are on the crystal's structure and ground state.", "With spin–orbit coupling a gap in r²SCAN is usually too narrow, so it needn't be nearer the real one than the gap without."], "structure": {"cell": {"a": 5.475, "c": 10.974}, "sites": [["Be", "2a", 0, 0, 0], ["Be", "2c", 0, 0.5, 0.25], ["Sn", "2b", 0, 0, 0.5], ["Si", "2d", 0, 0.5, 0.75], ["As", "8g", 0.2164, 0.23, 0.1322]], "relaxed_in": "r²SCAN", "starting_structure": "a calculated one from the Open Quantum Materials Database"}, "values": {"has_imaginary_modes": false, "highest_frequency_cm-1": 552, "optical_frequencies_at_gamma_cm-1": [101, 101, 125, 153, 153, 164, 193, 199, 222, 239, 239, 249, 360, 382, 382, 456, 456, 495, 495, 503, 546], "highest_longitudinal_frequency_at_gamma_cm-1": 552, "frequencies_at_zone_boundary_cm-1": {"q = (1/2, 1/2, 0)": [69, 70, 74, 88, 102, 104, 134, 144, 180, 182, 216, 222, 241, 242, 247, 379, 385, 395, 465, 478, 487, 493, 502, 548], "q = (0, 0, 1)": [71, 71, 92, 97, 97, 124, 124, 132, 154, 157, 217, 228, 242, 242, 246, 364, 385, 385, 460, 460, 511, 511, 511, 550], "q = (1/2, 0, 1/2)": [77, 88, 94, 108, 121, 130, 149, 151, 156, 172, 193, 202, 234, 249, 250, 362, 387, 389, 462, 470, 470, 491, 502, 527]}, "dispersion_cm-1": {"(ζ, 0, 0)": {"ζ = 0": [0, 0, 0, 101, 102, 125, 153, 153, 164, 193, 199, 222, 239, 241, 249, 360, 382, 386, 456, 459, 495, 503, 505, 546], "ζ = 1/4*": [47, 56, 71, 106, 111, 120, 140, 153, 166, 189, 199, 212, 236, 245, 249, 360, 384, 387, 459, 462, 486, 494, 504, 536], "ζ = 1/2*": [78, 86, 91, 109, 127, 135, 141, 149, 156, 177, 190, 200, 234, 250, 251, 362, 388, 389, 462, 468, 470, 491, 503, 527], "ζ = 3/4*": [81, 81, 89, 109, 111, 127, 131, 136, 159, 165, 204, 212, 239, 248, 249, 362, 388, 389, 461, 465, 491, 501, 507, 539], "ζ = 1": [71, 71, 92, 97, 97, 124, 124, 132, 154, 157, 217, 228, 242, 242, 246, 364, 385, 385, 460, 460, 511, 511, 511, 550]}, "(ζ, ζ, 0)": {"ζ = 0": [0, 0, 0, 101, 102, 125, 153, 153, 164, 193, 199, 222, 239, 241, 249, 360, 382, 386, 456, 459, 495, 503, 505, 546], "ζ = 1/8*": [30, 37, 57, 100, 110, 121, 142, 154, 166, 193, 200, 216, 239, 241, 250, 360, 383, 387, 457, 461, 494, 496, 504, 541], "ζ = 1/4*": [56, 71, 90, 96, 109, 126, 126, 147, 160, 196, 205, 209, 240, 241, 250, 365, 385, 389, 461, 467, 485, 495, 498, 536], "ζ = 3/8*": [70, 78, 82, 94, 106, 114, 118, 152, 165, 191, 213, 215, 241, 242, 248, 374, 386, 393, 464, 474, 489, 492, 498, 542], "ζ = 1/2": [69, 70, 74, 88, 102, 104, 134, 144, 180, 182, 216, 222, 241, 242, 247, 379, 385, 395, 465, 478, 487, 493, 502, 548]}, "(0, 0, ζ)": {"ζ = 0": [0, 0, 0, 101, 101, 129, 153, 153, 165, 193, 199, 222, 239, 239, 251, 363, 382, 382, 456, 456, 495, 495, 511, 552], "ζ = 1/4*": [24, 24, 39, 100, 100, 125, 149, 149, 158, 198, 203, 218, 239, 239, 251, 363, 382, 382, 457, 457, 497, 497, 511, 552], "ζ = 1/2*": [46, 46, 74, 98, 98, 119, 141, 141, 146, 199, 208, 215, 240, 240, 251, 364, 384, 384, 459, 459, 502, 502, 511, 551], "ζ = 3/4*": [64, 64, 91, 96, 96, 128, 130, 130, 137, 181, 215, 224, 242, 242, 248, 364, 385, 385, 460, 460, 508, 508, 511, 551], "ζ = 1": [71, 71, 92, 97, 97, 124, 124, 132, 154, 157, 217, 228, 242, 242, 246, 364, 385, 385, 460, 460, 511, 511, 511, 550]}}, "density_of_states": {"bin_width_cm-1": 40, "percent_of_modes": [0, 7, 14, 14, 8, 9, 9, 0, 0, 12, 0, 9, 11, 4]}, "mean_frequency_cm-1": 268, "mean_frequency_by_element_cm-1": {"Be": 468, "Sn": 146, "Si": 340, "As": 180}, "debye_temperature_of_the_mean_frequency_K": 514, "widest_gap_cm-1": 108, "branch_groups": [{"branches": 12, "range_cm-1": [0, 228], "kinetic_energy_percent": {"As": 77, "Sn": 16}}, {"branches": 3, "range_cm-1": [234, 252], "kinetic_energy_percent": {"As": 64, "Sn": 35}}, {"branches": 3, "range_cm-1": [360, 395], "kinetic_energy_percent": {"Si": 80, "As": 17}}, {"branches": 5, "range_cm-1": [456, 511], "kinetic_energy_percent": {"Be": 92}}, {"branches": 1, "range_cm-1": [527, 552], "kinetic_energy_percent": {"Be": 94}}], "zero_point_energy_meV_per_atom": 49.8, "vibrational_free_energy_meV_per_atom": {"50 K": 49, "100 K": 47, "200 K": 34, "298 K": 11, "600 K": -96, "1000 K": -296}, "vibrational_entropy_J_per_K_mol_atoms": {"50 K": 2.3, "100 K": 7.7, "200 K": 17.8, "298 K": 25.6, "600 K": 41.5, "1000 K": 53.9}, "isochoric_heat_capacity_J_per_K_mol_atoms": {"50 K": 4.9, "100 K": 11.0, "200 K": 18.0, "298 K": 21.1, "600 K": 23.9, "1000 K": 24.5}, "isochoric_specific_heat_at_298_K_J_per_g_K": 0.364, "mean_on_site_force_constant_N_per_m": {"Be": 121, "Sn": 193, "Si": 208, "As": 178}, "rms_displacement_along_one_axis_at_298_K_Å": {"Be": 0.095, "Sn": 0.084, "Si": 0.081, "As": 0.08}, "rms_displacement_along_one_axis_at_0_K_Å": {"Be": 0.068, "Sn": 0.036, "Si": 0.047, "As": 0.04}, "rms_displacement_by_axis_at_298_K_Å": {"Be": {"c": 0.095, "perpendicular to c": 0.095}, "Sn": {"c": 0.085, "perpendicular to c": 0.083}, "Si": {"c": 0.081, "perpendicular to c": 0.081}, "As": {"c": 0.081, "perpendicular to c": 0.08}}}, "ground_state": {"method": "r²SCAN", "program": "dft", "energy_above_hull_meV_per_atom": 14, "magnetic_order": "none"}, "notes_on_the_results": {"notes": ["The zone's boundary is listed only where a wave doubles the cell. The softest mode there has 52% of its kinetic energy on Sn and 46% on As, and moves the atoms mostly perpendicular to c. Sn moves furthest.", "The remaining notes are on the crystal's structure and ground state.", "At its size, the gap in r²SCAN is typically 20 to 40% too narrow, by our tests, and can be under half the real one."]}, "run_times": {"this_property": ["r²SCAN single point, 15 runs (8 atoms, 128 k-points): 17 to 28 s each on 4 vCPUs (AMD EPYC), summing to 6.1 min.", "r²SCAN single point, 44 runs (16 atoms, 64 k-points): 10 to 23 s each on 16 vCPUs, summing to 11 min.", "r²SCAN DFPT permittivity and Born charges with their ground state (8 atoms, 128 k-points, 432-point k-mesh for the density and further k-points of its own for the field's response): 50 s on 16 vCPUs (AMD EPYC).", "phonopy, phonon spectrum and thermal properties from given force constants (8 atoms): 2 s on 4 vCPUs (AMD EPYC).", "phonopy, phonon density of states from given force constants (8 atoms): 2 s on 4 vCPUs (AMD EPYC).", "phonopy, phonon dispersion from given force constants (8 atoms): 1 s on 4 vCPUs (AMD EPYC).", "Together these used 3.6 vCPU-hours."]}}